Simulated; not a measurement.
{"formula": "NaCoTiSe3", "space_group": "P2_1/m", "property": "band gap", "method": {"name": "HSE06, without phonons or spin–orbit coupling", "program": "dft", "known_error": "In our tests on 44 magnetic insulators of 3d metals, HSE06 missed the measured gap, mostly an edge of absorption, by 0.7 eV on average, and was usually too wide."}, "notes": ["Whether the gap is direct is judged in the zone of the magnetic cell, which is twice as large as the crystal's primitive cell and folds its bands.", "HSE06 can open a false gap in a magnetic chalcogenide, pnictide or intermetallic compound of V, Cr, Fe, Co or Ni that is really a metal, or make a real gap far too wide: in one of our tests three times the measured one.", "The remaining notes are on the crystal's structure and ground state.", "r²SCAN's large moments can open a gap in a chalcogenide or pnictide of Fe, Co or Ni that is really a metal, as FeSe is, though a real gap may also be over twice as wide.", "r²SCAN can choose the wrong magnetic order, or give one to a crystal that really has none.", "r²SCAN puts the magnetic metals Cr, Fe and Co too low in energy beside many of their compounds, so this crystal's energy above the hull may be too high."], "caution": "The crystal's structure or ground state is in some doubt; see the notes after the results.", "structure": {"cell": {"a": 7.774, "b": 3.663, "c": 9.35, "beta": 109.39}, "sites": [["Na", "2e", 0.2439, 0.25, 0.2667], ["Co", "2e", 0.0791, 0.25, 0.6023], ["Ti", "2e", 0.694, 0.25, 0.1716], ["Se", "2e", 0.0882, 0.25, 0.8569], ["Se", "2e", 0.5567, 0.25, 0.8676], ["Se", "2e", 0.7476, 0.25, 0.4535]], "relaxed_in": "r²SCAN", "starting_structure": "a calculated one from the Alexandria database"}, "values": {"band_gap_eV": 0.79, "gap_type": "indirect", "least_direct_gap_eV": 0.96}, "ground_state": {"method": "r²SCAN", "program": "dft", "energy_above_hull_meV_per_atom": 1, "band_gap_eV": 0.3, "magnetic_order": "antiferromagnetic"}, "notes_on_the_results": {"notes": ["The remaining notes are on the crystal's structure and ground state.", "In its magnetic order, a distortion shifts atoms by up to 0.01 Å, which is averaged out in the structure that is given."]}, "run_times": {"this_property": ["HSE06 single point with band energies, 3 runs (24 atoms, 18 k-points, spin-polarised): from 77 s to 2.0 min (both of those: bands at 8 k-points) on 32 vCPUs, summing to 5.0 min.", "PBEsol+U single point, 2 runs (24 atoms, 8 k-points, spin-polarised): 26 to 32 s each on 4 vCPUs (Intel Xeon).", "PBEsol+U search for the lowest filling of the orbitals (24 atoms, 8 k-points, spin-polarised, light settings): 13 min on 4 vCPUs (Intel Xeon).", "Together these used 3.6 vCPU-hours."]}}